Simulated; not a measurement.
{"formula": "CaIr2ZnSi", "space_group": "P4/nmm", "property": "optical response and colour of a metal", "method": {"name": "r²SCAN", "program": "dft", "known_error": "In our tests on 21 metals, its reflectance near 633 nm missed the measured one by 4 percentage points in the median, but by 19 to 28 in copper, TiN and AuAl₂, and in an earlier test by 38 in VN."}, "notes": ["The spectrum is that of independent particles, without local fields or spin–orbit coupling. The free electrons' damping isn't calculated, but taken as 0.1 eV. The transitions between bands are smeared by 0.1 eV, and their lifetimes, which would smooth peaks and dips, are left out.", "A reflectance is a flat surface's at normal incidence, and the colour is that of its mirror reflection in daylight. They and ε are means over polarisations. The film is free-standing and has that mean ε, and the sunlight is AM1.5G. The sphere is far smaller than the wavelength, and a value for a range is a mean over photon energy.", "The lowest plasmon is taken as the first energy at which ε₁ rises through zero with an ε₂ under 2, or under 5 if that zero is sharp. The strongest peak of energy loss can lie far higher. Over 8 eV ε₁ often grazes zero, so the plasmon can be many eV wide, and another zero could have counted. Its energy hasn't been tested against measurement."], "values": {"unscreened_plasma_energy_of_free_electrons_eV": 3.35, "polarisation_of_plasmon_and_onset": "none, as they are those of the mean ε", "lowest_plasmon_eV": 17.4, "interband_onset_eV": null, "reflectance_percent": {"450 nm": 50, "550 nm": 58, "633 nm": 57, "650 nm": 57}, "permittivity_at_633_nm": {"ε1": -0.24, "ε2": 23}, "interband_ε2": {"0.5 eV": 31, "0.75 eV": 42, "1 eV": 39, "1.25 eV": 31, "1.5 eV": 26, "2 eV": 22, "3 eV": 13, "5 eV": 6.7}, "plasmonic_quality_−ε1/ε2_at_633_nm": 0.01, "colour_CIELAB": {"L*": 80, "a*": -3, "b*": 6, "C*": 7}, "sunlight_absorbed_by_an_opaque_piece_percent": 43, "daylight_through_a_10_nm_film_percent": 22, "width_of_hyperbolic_range_eV": 0.0, "absorption_of_a_small_sphere_in_water_um2_per_um3": {"400 to 700 nm": 16, "700 to 1350 nm": 4.3}, "mean_interband_ε2_from_800_to_2500_nm": 35}, "structure": {"origin_choice": 2, "cell": {"a": 4.101, "c": 10.149}, "sites": [["Ca", "2c", 0.25, 0.25, 0.2533], ["Ir", "2a", 0.75, 0.25, 0], ["Ir", "2c", 0.25, 0.25, 0.6498], ["Zn", "2b", 0.75, 0.25, 0.5], ["Si", "2c", 0.25, 0.25, 0.878]], "relaxed_in": "r²SCAN", "starting_structure": "a guess, made by putting other elements into another crystal's structure, and relaxing or resizing it with learned potentials"}, "ground_state": {"method": "r²SCAN", "program": "dft", "energy_above_hull_meV_per_atom": 0, "magnetic_order": "none"}, "notes_on_the_results": {"notes": ["The free electrons' plasma energy is 3.35 eV (3.4 across c and 3.3 along c). The mean ε₁ first rises through zero at 0.45 eV, but with an ε₂ of 39 that is too damped to count as a plasmon. The lowest zero that is sharp, or has little loss, is the plasmon at 17.40 eV.", "Up to 8 eV, the mean ε₂ of the transitions between bands has a local peak of 42 at 0.8 eV. It is already over 1 at 0.3 eV, the lowest energy that is looked at, so no onset is given. A clear window, in which it stays under 1 just above the plasmon, is looked for only where the plasmon lies under 5 eV.", "At 633 nm, by axis, ε is 4.0 + 23i across c and −8.7 + 22i along c. Depending on the polarisation, it reflects 53% across c and 64% along c, a contrast of 10 points by the unrounded values.", "Between 0.5 and 5 eV, a small sphere of it in water absorbs with its most prominent peak at 4.68 eV, where its cross-section for each volume is 77 μm² per μm³ and ε is −1.6 + 5.8i for the polarisation that absorbs most. The sphere's plasmon needs ε₁ near −3.5 and a small ε₂.", "From 0.95 eV to 2.25 eV, ε₁ is negative for one polarisation and positive for another, and that is the widest of several such stretches. But to count as hyperbolic it has to be larger in size than ε₂ in both, and no such range is 0.05 eV wide. Within that stretch it comes nearest at 1.48 eV, where ε is 8.9 + 24i across c and −11 + 32i along c."]}, "run_times": {"this_property": ["r²SCAN single point with independent-particle optics (10 atoms, 384 k-points, 192-point k-mesh for the optics, 145 bands, k·p interpolation between the k-points): 81 s on 4 vCPUs (AMD EPYC)."]}}